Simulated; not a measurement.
{"material": "amorphous In₂Ti₂O₇ on Si", "family": "amorphous insulators on silicon, germanium and other cubic channels", "design": {"channel": "Si", "host": "Ti", "guest": "In", "share": 0.5, "nitrogen": 0}, "what": "one periodic stack of amorphous In₂Ti₂O₇ and Si(001), with two interfaces", "formula": "In22Ti22O93Si88", "method": "A stack is periodic, with two abrupt interfaces on Si(001), and has no native oxide, interlayer, hydrogen or fixed charge. The insulator has just enough extra anions to take the electrons of the faces' cut bonds. The insulator was melted and quenched between the faces by the learned potential PET-MAD, with every mass set to 25 u, under restraints that keep the channel whole, its back bonds free of anions, the anions apart and the film unpolarised. Then r²SCAN relaxed it for up to about eight steps at one k-point, with the channel's inner planes held, and lined up the two sides by the potentials at their atoms. The insulator's edges are medians over 6 cells of the glass alone, which PET-MAD quenched and r²SCAN relaxed. They are from PBE0 with 1/ε∞ of exact exchange, in one snapshot of PET-MAD's zero-point and 300 K vibrations. The channel's edges are HSE06's at r²SCAN's lattice, with the valence edge raised as spin–orbit coupling raises r²SCAN's. The code is our DFT code, but for the channel's lattice and spin–orbit shift and the glass's ε∞, which are VASP's.", "check_against_measurements": {"summary": "This method failed its check, against internal photoemission from one group on 12 channels and photoemission from seven groups on silicon. Between channels, a change in the insulator's conduction edge over the channel's valence edge was 0.68 eV off (root mean square), where 0.5 was allowed and predicting no change gives 0.70. A change of insulator was 0.69 eV off for electrons, against 0.64, and 0.87 for holes, against 0.92. Without silica, both were about twice as far off as predicting no change. Against internal photoemission, the conduction edges of insulators other than silica lay 0.5 eV too low on silicon, on average, and 0.5 eV too high on germanium. Barriers for holes were 0.7 eV too high on average, and Al₂O₃'s and HfO₂'s on silicon 0.9 to 2.3 eV too high. Nine of the alloy channels weren't compared, SiGe among them. The channel's gap, which the barrier for electrons subtracts, is unchecked, as are the density, the permittivity and the bonds.", "properties": {}}, "caveats": ["The potential feels no long-range field, and it sets where the ions near the interface end up, and so the interface's dipole. Melting eight pairs again in r²SCAN moved their mean barriers by up to 0.7 eV, and the standard errors leave that out.", "A stack has a gap if r²SCAN gives it over 0.3 eV at its one k-point. The others are averaged in, and the mean is unsound if they are the majority.", "By our own rule, a cell is partly crystallised if its cations' strongest Bragg peak is over half a perfect crystal's. Glassy ones have 0.15 to 0.4 of it, and some lie between.", "The hybrid's gaps of these glasses can miss those of real films by about 2 eV either way. Silica's is 9.9 eV against a measured 8.9 (Afanas'ev and Stesmans, 2000)."], "against_photoemission": "This very pair wasn't compared. In the check's TiO₂ on Si, the barrier for holes is 1.13 eV above one group's measured value. This design may miss by another amount.", "this_stack": {"electron_barrier_ev": null, "hole_barrier_ev": null, "r2scan_gap_at_one_k_point_ev": 0.194}, "mean_of_all_stacks": {"electron_barrier_ev": null, "hole_barrier_ev": null, "percent_with_a_gap": 40.0}, "partly_crystallised": false, "strongest_bragg_peak_of_the_cations": 0.178, "mean_atom_of_the_channel_faces": {"bonds_to_insulator_anions": 2.125, "bonds_to_insulator_cations": 0.0, "bonds_along_the_face": 0.0, "share_with_under_four_bonds": 0.0}, "largest_force_left_ev_angstrom": 0.179, "quench_ps": 14.7, "structure_from_learned_potential": {"lattice_angstrom": [[10.88, 0.0, 0.0], [0.0, 10.88, 0.0], [0.0, 0.0, 31.248]], "sites_fractional": [["Si", 0.0105, 0.9861, 0.4453], ["Si", 0.2001, 0.2195, 0.4396], ["Si", 0.0133, 0.5182, 0.4325], ["Si", 0.2271, 0.7219, 0.4405], ["Si", 0.5245, 0.0182, 0.4383], ["Si", 0.7456, 0.2145, 0.4366], ["Si", 0.5092, 0.4757, 0.4457], ["Si", 0.7755, 0.7868, 0.4355], ["Si", 0.1211, 0.3712, 0.3915], ["Si", 0.3712, 0.1283, 0.3985], ["Si", 0.1245, 0.8663, 0.3951], ["Si", 0.3863, 0.6177, 0.3995], ["Si", 0.632, 0.3675, 0.3952], ["Si", 0.8862, 0.1088, 0.3929], ["Si", 0.6252, 0.8796, 0.3914], ["Si", 0.8752, 0.6345, 0.3919], ["Si", 0.9961, 0.2466, 0.3485], ["Si", 0.2513, 0.9984, 0.3519], ["Si", 0.0016, 0.7518, 0.3477], ["Si", 0.2549, 0.5003, 0.3512], ["Si", 0.498, 0.2492, 0.3511], ["Si", 0.7521, 0.0003, 0.3478], ["Si", 0.4978, 0.7473, 0.3509], ["Si", 0.7496, 0.5, 0.3505], ["Si", 0.125, 0.125, 0.3046], ["Si", 0.375, 0.375, 0.3046], ["Si", 0.125, 0.625, 0.3046], ["Si", 0.375, 0.875, 0.3046], ["Si", 0.625, 0.125, 0.3046], ["Si", 0.875, 0.375, 0.3046], ["Si", 0.625, 0.625, 0.3046], ["Si", 0.875, 0.875, 0.3046], ["Si", 0.0, 0.0, 0.2611], ["Si", 0.25, 0.25, 0.2611], ["Si", 0.0, 0.5, 0.2611], ["Si", 0.25, 0.75, 0.2611], ["Si", 0.5, 0.0, 0.2611], ["Si", 0.75, 0.25, 0.2611], ["Si", 0.5, 0.5, 0.2611], ["Si", 0.75, 0.75, 0.2611], ["Si", 0.125, 0.375, 0.2176], ["Si", 0.375, 0.125, 0.2176], ["Si", 0.125, 0.875, 0.2176], ["Si", 0.375, 0.625, 0.2176], ["Si", 0.625, 0.375, 0.2176], ["Si", 0.875, 0.125, 0.2176], ["Si", 0.625, 0.875, 0.2176], ["Si", 0.875, 0.625, 0.2176], ["Si", 0.0, 0.25, 0.1741], ["Si", 0.25, 0.0, 0.1741], ["Si", 0.0, 0.75, 0.1741], ["Si", 0.25, 0.5, 0.1741], ["Si", 0.5, 0.25, 0.1741], ["Si", 0.75, 0.0, 0.1741], ["Si", 0.5, 0.75, 0.1741], ["Si", 0.75, 0.5, 0.1741], ["Si", 0.125, 0.125, 0.1306], ["Si", 0.375, 0.375, 0.1306], ["Si", 0.125, 0.625, 0.1306], ["Si", 0.375, 0.875, 0.1306], ["Si", 0.625, 0.125, 0.1306], ["Si", 0.875, 0.375, 0.1306], ["Si", 0.625, 0.625, 0.1306], ["Si", 0.875, 0.875, 0.1306], ["Si", 0.0008, 0.0017, 0.0862], ["Si", 0.2498, 0.2526, 0.0853], ["Si", 0.0017, 0.4976, 0.0871], ["Si", 0.2503, 0.752, 0.0851], ["Si", 0.4982, 0.0011, 0.0879], ["Si", 0.7475, 0.2501, 0.0842], ["Si", 0.4959, 0.502, 0.0851], ["Si", 0.7489, 0.7505, 0.0914], ["Si", 0.1247, 0.3808, 0.0403], ["Si", 0.3747, 0.1211, 0.0444], ["Si", 0.1204, 0.8722, 0.0414], ["Si", 0.3788, 0.6361, 0.0393], ["Si", 0.611, 0.3677, 0.0401], ["Si", 0.8832, 0.1319, 0.0411], ["Si", 0.631, 0.876, 0.0488], ["Si", 0.8702, 0.6271, 0.0497], ["Si", 0.0307, 0.2322, 0.9937], ["Si", 0.2336, 0.0162, 0.0004], ["Si", 0.9623, 0.7653, 0.0021], ["Si", 0.258, 0.5025, 0.9968], ["Si", 0.4832, 0.3225, 0.977], ["Si", 0.768, 0.9838, 0.005], ["Si", 0.5424, 0.7392, 0.9995], ["Si", 0.7332, 0.5191, 0.0066], ["O", 0.1319, 0.3524, 0.8512], ["O", 0.3129, 0.5429, 0.6198], ["In", 0.3955, 0.2005, 0.8798], ["O", 0.2886, 0.3372, 0.7911], ["Ti", 0.487, 0.8769, 0.652], ["In", 0.9851, 0.0918, 0.6041], ["O", 0.9254, 0.2034, 0.5549], ["O", 0.7245, 0.1577, 0.8387], ["O", 0.7242, 0.0002, 0.5293], ["O", 0.1174, 0.0962, 0.4405], ["In", 0.3064, 0.369, 0.5207], ["Ti", 0.1979, 0.9639, 0.8995], ["In", 0.9876, 0.3543, 0.5217], ["O", 0.2953, 0.4789, 0.7079], ["O", 0.1311, 0.1197, 0.9887], ["Ti", 0.5235, 0.4732, 0.8892], ["O", 0.6574, 0.1177, 0.6894], ["Ti", 0.8208, 0.1303, 0.7915], ["Ti", 0.7425, 0.3394, 0.8314], ["In", 0.237, 0.7133, 0.6387], ["O", 0.7959, 0.4911, 0.8096], ["Ti", 0.2534, 0.4658, 0.835], ["O", 0.3703, 0.3943, 0.8769], ["In", 0.9218, 0.7394, 0.6944], ["In", 0.582, 0.0093, 0.8281], ["In", 0.6327, 0.7499, 0.8949], ["O", 0.8173, 0.4644, 0.9682], ["Ti", 0.8717, 0.8539, 0.5201], ["O", 0.4604, 0.2842, 0.7317], ["O", 0.8196, 0.6868, 0.6416], ["O", 0.763, 0.7544, 0.5616], ["O", 0.3736, 0.9709, 0.5624], ["O", 0.8412, 0.3419, 0.8816], ["In", 0.7395, 0.47, 0.7391], ["O", 0.1266, 0.6074, 0.4527], ["O", 0.4787, 0.9494, 0.4804], ["O", 0.0893, 0.8098, 0.9003], ["O", 0.82, 0.235, 0.4819], ["In", 0.552, 0.9037, 0.5395], ["O", 0.4438, 0.0504, 0.6399], ["O", 0.9732, 0.5662, 0.8851], ["O", 0.2071, 0.566, 0.9534], ["O", 0.8991, 0.1801, 0.6571], ["Ti", 0.1021, 0.645, 0.9141], ["O", 0.7376, 0.7504, 0.4846], ["O", 0.9704, 0.2152, 0.8168], ["Ti", 0.1075, 0.286, 0.7899], ["Ti", 0.9524, 0.8898, 0.775], ["In", 0.5465, 0.333, 0.5807], ["O", 0.9973, 0.6813, 0.9619], ["O", 0.9065, 0.9266, 0.5831], ["O", 0.3193, 0.2445, 0.6524], ["O", 0.639, 0.6276, 0.9888], ["Ti", 0.9978, 0.1667, 0.7045], ["In", 0.1965, 0.9184, 0.536], ["O", 0.6328, 0.1193, 0.4484], ["Ti", 0.4602, 0.1877, 0.6806], ["O", 0.0019, 0.2805, 0.9465], ["Ti", 0.8396, 0.4855, 0.9108], ["O", 0.6843, 0.0476, 0.9695], ["O", 0.55, 0.8217, 0.8394], ["O", 0.5821, 0.8741, 0.7001], ["In", 0.7283, 0.5886, 0.5234], ["O", 0.9127, 0.0614, 0.7409], ["O", 0.2894, 0.8903, 0.861], ["O", 0.0949, 0.6719, 0.6814], ["O", 0.825, 0.9115, 0.6685], ["O", 0.1832, 0.1423, 0.7688], ["Ti", 0.7525, 0.1669, 0.5346], ["O", 0.165, 0.0619, 0.5863], ["O", 0.6184, 0.8995, 0.61], ["O", 0.1049, 0.41, 0.6566], ["O", 0.6166, 0.2527, 0.5277], ["O", 0.3962, 0.3949, 0.4631], ["O", 0.1095, 0.08, 0.6771], ["O", 0.0304, 0.9632, 0.5002], ["O", 0.5044, 0.7191, 0.5467], ["O", 0.9719, 0.77, 0.8202], ["In", 0.0901, 0.5031, 0.7175], ["O", 0.535, 0.8147, 0.9533], ["O", 0.1771, 0.2655, 0.4891], ["Ti", 0.7263, 0.2379, 0.6538], ["O", 0.3127, 0.862, 0.6712], ["O", 0.2128, 0.6103, 0.8652], ["O", 0.6892, 0.0178, 0.771], ["O", 0.1109, 0.4891, 0.787], ["O", 0.2902, 0.9619, 0.9547], ["O", 0.3537, 0.391, 0.9864], ["O", 0.605, 0.5278, 0.4798], ["In", 0.5067, 0.0116, 0.9514], ["O", 0.7025, 0.5653, 0.8953], ["Ti", 0.94, 0.8816, 0.8699], ["O", 0.8259, 0.826, 0.7449], ["Ti", 0.2652, 0.413, 0.6544], ["O", 0.8758, 0.8926, 0.4542], ["O", 0.6284, 0.5223, 0.5916], ["O", 0.8594, 0.4813, 0.5568], ["Ti", 0.476, 0.6084, 0.5859], ["O", 0.9371, 0.4698, 0.4731], ["O", 0.9684, 0.7287, 0.5202], ["In", 0.2228, 0.9721, 0.7148], ["O", 0.3739, 0.2341, 0.5669], ["O", 0.7666, 0.2834, 0.7713], ["O", 0.8001, 0.8402, 0.893], ["O", 0.7785, 0.3984, 0.6717], ["O", 0.3814, 0.0729, 0.7241], ["O", 0.4604, 0.7206, 0.6333], ["O", 0.02, 0.0203, 0.894], ["Ti", 0.7796, 0.8414, 0.6116], ["In", 0.3742, 0.7273, 0.8425], ["In", 0.1311, 0.6384, 0.5292], ["Ti", 0.3565, 0.1917, 0.7686], ["O", 0.0312, 0.3114, 0.7356], ["O", 0.2413, 0.77, 0.4907], ["O", 0.5545, 0.3005, 0.6479], ["O", 0.2205, 0.1302, 0.8885], ["O", 0.4383, 0.1379, 0.8146], ["O", 0.0936, 0.8702, 0.7465], ["O", 0.9113, 0.576, 0.7362], ["O", 0.5093, 0.0483, 0.888], ["O", 0.1434, 0.4576, 0.5427], ["O", 0.9013, 0.9847, 0.8216], ["In", 0.9591, 0.5828, 0.8102], ["O", 0.5555, 0.4053, 0.9412], ["O", 0.7232, 0.2068, 0.5984], ["O", 0.1819, 0.763, 0.5771], ["O", 0.4308, 0.4707, 0.5542], ["O", 0.4728, 0.6318, 0.8911], ["O", 0.4455, 0.1972, 0.9519], ["O", 0.5898, 0.3819, 0.8448], ["In", 0.4634, 0.4855, 0.7463], ["Ti", 0.3287, 0.1029, 0.5973], ["In", 0.8061, 0.5108, 0.6186], ["O", 0.3758, 0.5688, 0.803], ["Ti", 0.7166, 0.9637, 0.7132], ["In", 0.029, 0.2154, 0.8847], ["O", 0.8646, 0.8752, 0.9892]]}, "structure_after_r2scan": {"lattice_angstrom": [[10.88, 0.0, 0.0], [0.0, 10.88, 0.0], [0.0, 0.0, 31.248]], "sites_fractional": [["Si", 0.0075, 0.987, 0.4432], ["Si", 0.2085, 0.2089, 0.4373], ["Si", 0.0114, 0.5207, 0.4308], ["Si", 0.2228, 0.726, 0.439], ["Si", 0.5209, 0.0158, 0.4371], ["Si", 0.7332, 0.2213, 0.4374], ["Si", 0.495, 0.4787, 0.4422], ["Si", 0.7768, 0.7876, 0.4325], ["Si", 0.1245, 0.3705, 0.3933], ["Si", 0.3718, 0.1221, 0.3953], ["Si", 0.1229, 0.8682, 0.3924], ["Si", 0.3808, 0.6236, 0.397], ["Si", 0.6257, 0.3696, 0.3933], ["Si", 0.8771, 0.1188, 0.3925], ["Si", 0.6244, 0.8796, 0.3906], ["Si", 0.8736, 0.6341, 0.39], ["Si", 0.9978, 0.2491, 0.3493], ["Si", 0.2506, 0.9971, 0.3501], ["Si", 0.0003, 0.7511, 0.3469], ["Si", 0.2529, 0.4999, 0.3511], ["Si", 0.4972, 0.2472, 0.35], ["Si", 0.7513, 0.0012, 0.3479], ["Si", 0.4986, 0.7485, 0.35], ["Si", 0.7479, 0.4993, 0.3498], ["Si", 0.125, 0.125, 0.3046], ["Si", 0.375, 0.375, 0.3046], ["Si", 0.125, 0.625, 0.3046], ["Si", 0.375, 0.875, 0.3046], ["Si", 0.625, 0.125, 0.3046], ["Si", 0.875, 0.375, 0.3046], ["Si", 0.625, 0.625, 0.3046], ["Si", 0.875, 0.875, 0.3046], ["Si", 0.0, 0.0, 0.2611], ["Si", 0.25, 0.25, 0.2611], ["Si", 0.0, 0.5, 0.2611], ["Si", 0.25, 0.75, 0.2611], ["Si", 0.5, 0.0, 0.2611], ["Si", 0.75, 0.25, 0.2611], ["Si", 0.5, 0.5, 0.2611], ["Si", 0.75, 0.75, 0.2611], ["Si", 0.125, 0.375, 0.2176], ["Si", 0.375, 0.125, 0.2176], ["Si", 0.125, 0.875, 0.2176], ["Si", 0.375, 0.625, 0.2176], ["Si", 0.625, 0.375, 0.2176], ["Si", 0.875, 0.125, 0.2176], ["Si", 0.625, 0.875, 0.2176], ["Si", 0.875, 0.625, 0.2176], ["Si", 0.0, 0.25, 0.1741], ["Si", 0.25, 0.0, 0.1741], ["Si", 0.0, 0.75, 0.1741], ["Si", 0.25, 0.5, 0.1741], ["Si", 0.5, 0.25, 0.1741], ["Si", 0.75, 0.0, 0.1741], ["Si", 0.5, 0.75, 0.1741], ["Si", 0.75, 0.5, 0.1741], ["Si", 0.125, 0.125, 0.1306], ["Si", 0.375, 0.375, 0.1306], ["Si", 0.125, 0.625, 0.1306], ["Si", 0.375, 0.875, 0.1306], ["Si", 0.625, 0.125, 0.1306], ["Si", 0.875, 0.375, 0.1306], ["Si", 0.625, 0.625, 0.1306], ["Si", 0.875, 0.875, 0.1306], ["Si", 0.9978, 0.0047, 0.0868], ["Si", 0.2575, 0.2497, 0.082], ["Si", 0.0045, 0.4961, 0.0867], ["Si", 0.2483, 0.7543, 0.0863], ["Si", 0.4984, 0.9974, 0.0882], ["Si", 0.7467, 0.2512, 0.0837], ["Si", 0.4952, 0.5039, 0.0852], ["Si", 0.7494, 0.7508, 0.0917], ["Si", 0.1317, 0.3843, 0.0384], ["Si", 0.3819, 0.1048, 0.0384], ["Si", 0.1151, 0.8716, 0.0432], ["Si", 0.3808, 0.6445, 0.0411], ["Si", 0.6109, 0.3727, 0.0392], ["Si", 0.8845, 0.1366, 0.0406], ["Si", 0.637, 0.8813, 0.049], ["Si", 0.8709, 0.6269, 0.0504], ["Si", 0.032, 0.2368, 0.994], ["Si", 0.2212, 0.0095, 0.0], ["Si", 0.9604, 0.7685, 0.0048], ["Si", 0.2649, 0.5155, 0.9974], ["Si", 0.4922, 0.3406, 0.9742], ["Si", 0.7733, 0.9879, 0.0038], ["Si", 0.5425, 0.7472, 0.0013], ["Si", 0.7298, 0.5278, 0.0079], ["O", 0.1278, 0.3621, 0.8491], ["O", 0.3024, 0.5505, 0.6181], ["In", 0.3915, 0.2004, 0.884], ["O", 0.2918, 0.3483, 0.7897], ["Ti", 0.4756, 0.8872, 0.6522], ["In", 0.968, 0.0989, 0.601], ["O", 0.9184, 0.2118, 0.5509], ["O", 0.7239, 0.1612, 0.8377], ["O", 0.7194, 0.9996, 0.5241], ["O", 0.1055, 0.1013, 0.4324], ["In", 0.2875, 0.3675, 0.5174], ["Ti", 0.1902, 0.968, 0.8984], ["In", 0.9391, 0.3779, 0.5223], ["O", 0.2963, 0.4974, 0.7079], ["O", 0.1304, 0.1237, 0.9876], ["Ti", 0.5311, 0.4829, 0.8865], ["O", 0.6585, 0.1155, 0.6908], ["Ti", 0.8214, 0.1307, 0.7906], ["Ti", 0.7466, 0.3433, 0.8297], ["In", 0.229, 0.7255, 0.6391], ["O", 0.8168, 0.486, 0.8063], ["Ti", 0.2606, 0.4702, 0.8368], ["O", 0.3761, 0.3985, 0.8749], ["In", 0.9078, 0.7402, 0.6899], ["In", 0.5838, 0.0153, 0.8348], ["In", 0.6232, 0.7629, 0.8997], ["O", 0.8144, 0.4721, 0.9692], ["Ti", 0.8649, 0.8546, 0.5188], ["O", 0.4647, 0.2926, 0.732], ["O", 0.8023, 0.6942, 0.6366], ["O", 0.7556, 0.7661, 0.5585], ["O", 0.3644, 0.9817, 0.5594], ["O", 0.8366, 0.346, 0.8811], ["In", 0.7367, 0.4661, 0.7389], ["O", 0.123, 0.6123, 0.4505], ["O", 0.474, 0.9473, 0.4793], ["O", 0.0819, 0.813, 0.8986], ["O", 0.796, 0.251, 0.4837], ["In", 0.5451, 0.9066, 0.5388], ["O", 0.4246, 0.0529, 0.6403], ["O", 0.9712, 0.5636, 0.8902], ["O", 0.2128, 0.5814, 0.954], ["O", 0.9081, 0.1872, 0.6563], ["Ti", 0.0994, 0.6523, 0.9179], ["O", 0.7356, 0.7547, 0.4814], ["O", 0.9688, 0.2195, 0.8159], ["Ti", 0.1091, 0.2917, 0.79], ["Ti", 0.9491, 0.8804, 0.7764], ["In", 0.5154, 0.3419, 0.5805], ["O", 0.9994, 0.6876, 0.9636], ["O", 0.8999, 0.93, 0.5798], ["O", 0.3221, 0.2617, 0.6577], ["O", 0.6379, 0.6353, 0.9877], ["Ti", 0.9988, 0.1652, 0.7049], ["In", 0.1878, 0.9239, 0.534], ["O", 0.6232, 0.123, 0.4471], ["Ti", 0.4567, 0.1934, 0.6829], ["O", 0.9992, 0.2867, 0.9466], ["Ti", 0.8292, 0.4874, 0.9124], ["O", 0.6983, 0.048, 0.9651], ["O", 0.5464, 0.8281, 0.8415], ["O", 0.5788, 0.8741, 0.6979], ["In", 0.6859, 0.6111, 0.5228], ["O", 0.9047, 0.0614, 0.7392], ["O", 0.2792, 0.8971, 0.8579], ["O", 0.0854, 0.6805, 0.6792], ["O", 0.8186, 0.9157, 0.6654], ["O", 0.1926, 0.1468, 0.7731], ["Ti", 0.7425, 0.1617, 0.5365], ["O", 0.1509, 0.0587, 0.5873], ["O", 0.6059, 0.9062, 0.6074], ["O", 0.1028, 0.4161, 0.6573], ["O", 0.5992, 0.2382, 0.5363], ["O", 0.3802, 0.4012, 0.4597], ["O", 0.1188, 0.0824, 0.6817], ["O", 0.0298, 0.9708, 0.497], ["O", 0.5167, 0.713, 0.5433], ["O", 0.9617, 0.7651, 0.8213], ["In", 0.076, 0.5094, 0.7166], ["O", 0.5269, 0.8248, 0.956], ["O", 0.2148, 0.2198, 0.4886], ["Ti", 0.7254, 0.2227, 0.6517], ["O", 0.3109, 0.8624, 0.6771], ["O", 0.2032, 0.6124, 0.8635], ["O", 0.6851, 0.0151, 0.7721], ["O", 0.106, 0.4935, 0.7835], ["O", 0.2658, 0.9549, 0.9528], ["O", 0.3693, 0.4201, 0.9812], ["O", 0.5967, 0.5257, 0.475], ["In", 0.5099, 0.0346, 0.9619], ["O", 0.7031, 0.5787, 0.8929], ["Ti", 0.9348, 0.886, 0.8707], ["O", 0.8234, 0.8267, 0.7421], ["Ti", 0.2622, 0.4252, 0.6567], ["O", 0.877, 0.8932, 0.451], ["O", 0.5857, 0.5221, 0.6027], ["O", 0.8067, 0.4873, 0.5562], ["Ti", 0.4529, 0.6123, 0.5846], ["O", 0.9236, 0.4795, 0.4692], ["O", 0.9681, 0.7348, 0.519], ["In", 0.2264, 0.9767, 0.7216], ["O", 0.3454, 0.2464, 0.5709], ["O", 0.7656, 0.2819, 0.7692], ["O", 0.7921, 0.8497, 0.8919], ["O", 0.7638, 0.3876, 0.6682], ["O", 0.3865, 0.0804, 0.7262], ["O", 0.4328, 0.7436, 0.6246], ["O", 0.0138, 0.0259, 0.8927], ["Ti", 0.7695, 0.8529, 0.6103], ["In", 0.37, 0.7361, 0.8445], ["In", 0.1294, 0.6418, 0.5276], ["Ti", 0.3625, 0.1994, 0.7717], ["O", 0.0368, 0.3091, 0.735], ["O", 0.2392, 0.7742, 0.4889], ["O", 0.5585, 0.278, 0.6415], ["O", 0.2132, 0.1366, 0.8868], ["O", 0.4442, 0.148, 0.8178], ["O", 0.0949, 0.8741, 0.751], ["O", 0.8914, 0.5685, 0.7214], ["O", 0.505, 0.048, 0.8944], ["O", 0.1198, 0.4561, 0.5339], ["O", 0.9009, 0.9844, 0.8199], ["In", 0.9777, 0.5753, 0.8221], ["O", 0.5726, 0.409, 0.9361], ["O", 0.7406, 0.1579, 0.5993], ["O", 0.1813, 0.767, 0.5752], ["O", 0.4114, 0.4814, 0.548], ["O", 0.4682, 0.636, 0.8915], ["O", 0.4427, 0.2184, 0.9501], ["O", 0.5958, 0.4006, 0.8389], ["In", 0.4577, 0.4914, 0.7493], ["Ti", 0.3137, 0.1025, 0.5965], ["In", 0.7728, 0.5158, 0.6206], ["O", 0.3727, 0.5782, 0.8034], ["Ti", 0.7126, 0.9623, 0.7157], ["In", 0.0271, 0.2216, 0.8854], ["O", 0.8677, 0.8773, 0.9882]]}, "definitions": "The barrier for holes is the channel's valence edge less the insulator's, and that for electrons is the insulator's conduction edge less the channel's. By our own rule, the glass's valence edge passes over one filled level for every 20 anions, which in oxides usually puts it 0.2 to 0.7 eV under the highest, and with nitrogen can put it further. Its conduction edge passes over up to as many empty levels that are spread over fewer than ten atoms.", "notes_on_the_results": {"why_null": "Most of this design's stacks have no gap, so charge can cross their interfaces and pin the line-up. The mean barriers are left null, as are those of each stack with no gap."}, "run_times": ["r²SCAN and HSE06 on the channel's crystal in our DFT code (8 atoms): 26 s on 16 vCPUs (Intel Xeon).", "melt, quench and vibrations of the glass with PET-MAD, 6 runs (110 atoms): 2,303 to 4,123 s each on 4 vCPUs (AMD EPYC).", "r²SCAN relaxation of the glass in our DFT code, 6 runs (110 atoms): 194 to 642 s each on 16 vCPUs (AMD EPYC).", "levels of the glass in our DFT code, once with HSE06 and twice with dielectric-dependent PBE0, 6 runs (110 atoms): 297 to 494 s each on 16 vCPUs (AMD EPYC).", "melt and quench of the insulator on the channel with PET-MAD, 10 runs (225 atoms): 686 to 1,303 s each on 16 vCPUs (AMD EPYC, Intel Xeon).", "r²SCAN relaxation of the stack in our DFT code, 10 runs (225 atoms): 194 to 489 s each on 16 vCPUs (AMD EPYC, Intel Xeon)."]}